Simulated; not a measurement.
{"material": "amorphous SiO₂/largely crystalline HfO₂ with an oxide layer of 75% Dy and 25% Cs", "family": "dipole layers between amorphous silica and largely crystalline hafnia", "design": {"dopant": "Dy", "codopant": "Cs", "share": 25}, "added_cations_1e14_per_cm2": {"Cs": 1.81, "Dy": 5.44}, "method": "Learned potentials made this structure. NEP89 quenched the two films, and PET-MAD relaxed them, and then, with every mass set to 25 u, melted the middle of the stack at 5000 K, held it at 3200 K for 4.5 ps, cooled it to 1400 K in 9 ps and then to 100 K, and relaxed it. r²SCAN in our DFT code at 500 eV (PAW, Γ point, dipole correction) then relaxed it for up to 12 steps, towards 0.12 eV/Å. Atoms tagged 0 stayed where the potentials put them, and those tagged 2 moved as one body. The undoped stacks' and crystalline oxides' values were calculated beforehand in our DFT code, with the same PAW files. A threshold shift is the vacuum step of a blank, which is the same stack with a layer of HfO₂, less this stack's. The learned potential is poor for open 4f shells, so it melted Y in place of Dy, and only the DFT relaxation tells the two apart. There Dy is trivalent, with its 4f electrons held in the core, so their levels are left out of the gap.", "check_against_measurements": "This method missed its check: for six elements, differences between mean shifts were 0.32 V off, where 0.25 was allowed and predicting no change gives 0.44. That supports a large change's direction, and not its size. The other quantities are unchecked. No measured shift was compared for Cs. Measured with Dy alone, in other stacks: about −0.25 V from a 1 nm cap, of which an unknown share reached the interface (Van Elshocht et al., Journal of Vacuum Science and Technology B 27, 209, 2009).", "limits": "There is no silicon channel, gate metal or fixed charge, and the layer was put at the interface by hand. The potentials have no explicit long-range electrostatics. PET-MAD's energies favour large dipoles more than r²SCAN's do, so it probably exaggerates differences between layers. The slab's free faces can set its gap. The melt's height is fixed by an assumed volume for each oxide, which the added thickness mostly repeats.", "note": "This is one small glass. Its step scatters from glass to glass by 0.6 to 1.2 V, depending on the layer, so only the mean of many is a prediction. A state's shares are as our DFT code divides it among the atoms, and another division would give other shares.", "caution": "Some of these results are doubtful; see the notes after them.", "zero_of_the_shifts": "The blank only adds HfO₂ to HfO₂, which should shift nothing, yet its vacuum step lies 0.26 ± 0.05 V from that of the stack with no layer, for an unknown cause. So the zero of these shifts is unsure by about that much, and those from the blank were mostly more negative than the measured ones.", "threshold_shift_of_all_cells_V": {"mean": -0.76, "standard_error": 0.079, "cells": 125, "mean_from_the_stack_with_no_layer": -0.489}, "r2SCAN": {"vacuum_step_hafnia_less_silica_eV": -0.916, "slab_gap_eV": 3.906, "highest_filled_state_shares": {"O": 0.95, "Si": 0.0, "Hf": 0.05, "Dy": 0.0, "Cs": 0.0}, "lowest_empty_state_shares": {"O": 0.51, "Si": 0.01, "Hf": 0.11, "Dy": 0.3, "Cs": 0.06}, "threshold_shift_V": -0.577, "largest_force_left_eV_per_angstrom": 0.118, "dopants": {"Cs": {"effective_coordination_number": 6.19, "oxygen_bond_angstrom": 3.197, "share_of_its_oxygens_on_Si": 0.71, "share_of_its_oxygens_on_Hf": 0.29}, "Dy": {"effective_coordination_number": 4.8, "oxygen_bond_angstrom": 2.213, "share_of_its_oxygens_on_Si": 0.3, "share_of_its_oxygens_on_Hf": 0.65}}, "Si_O_Si_bridges": 45, "oxygens_on_one_Si": 7, "O_O_bonds": 0}, "HSE06_on_that_structure": {"vacuum_step_hafnia_less_silica_eV": -1.012, "slab_gap_eV": 4.851}, "structure_from_the_learned_potentials": {"cell_angstrom": [10.5, 10.5, 30.0], "elements": "O Si Si O O Si Si O O Si O O Si O O O O O Si O O O O O O O O O Si O O Si O O O Si Si O O O Si O O O Si O O Si O O Si Si Si O Si O O O O Si O O Si Si Si O Si Si O O O O Hf Hf O Hf Hf O O O Hf Hf O O O O O O O O O O Hf O O O Hf Hf Hf O O O O O O Hf O Hf O O O O O O O O O Hf Hf Hf O O O Hf O O O Hf O O Hf Hf Hf O O Hf O O Hf O O Hf O Hf O O Dy Cs O Dy O Dy Cs Dy O Dy O Dy O O O O", "tags": "100010111110100100110000101010101110111100001000010111000110101000100110121112112212122212122221121221112221121211222221211111121211212222111122111111111111111111", "positions_angstrom": [[10.321, 0.054, 10.159], [2.773, 7.508, 6.289], [5.548, 6.995, 7.093], [3.584, 1.217, 8.034], [2.454, 1.531, 10.5], [3.217, 6.475, 8.799], [0.006, 4.85, 10.768], [2.432, 2.683, 13.082], [4.575, 10.451, 10.039], [4.825, 9.649, 11.436], [8.311, 2.502, 9.426], [2.497, 7.604, 7.888], [10.428, 10.354, 11.767], [8.548, 8.969, 6.131], [0.393, 4.509, 6.868], [0.772, 9.021, 12.235], [6.854, 7.806, 7.605], [10.115, 5.268, 9.231], [3.82, 1.333, 9.64], [4.878, 8.026, 11.181], [9.142, 8.653, 8.701], [6.147, 5.694, 6.332], [2.276, 0.732, 5.902], [8.913, 0.657, 7.668], [1.102, 3.682, 10.986], [10.33, 0.14, 5.524], [0.544, 1.255, 12.263], [8.212, 4.478, 7.575], [8.688, 10.385, 17.94], [4.796, 1.503, 5.752], [9.142, 4.187, 11.409], [2.027, 4.667, 6.821], [2.764, 6.822, 10.345], [8.876, 10.201, 12.267], [4.459, 5.252, 10.564], [0.05, 9.358, 9.122], [5.314, 4.079, 9.83], [3.744, 10.133, 12.476], [6.289, 10.06, 12.099], [2.606, 7.392, 12.497], [6.69, 4.342, 7.032], [7.545, 0.778, 5.408], [4.416, 7.71, 6.137], [2.776, 3.269, 6.412], [7.562, 0.376, 11.57], [5.593, 3.934, 8.174], [2.401, 5.958, 5.854], [9.656, 5.201, 7.683], [9.346, 6.672, 7.072], [7.613, 1.99, 11.882], [8.824, 0.057, 6.136], [1.694, 2.317, 11.706], [1.373, 7.59, 11.338], [0.846, 8.216, 9.918], [1.202, 10.078, 6.229], [2.55, 5.073, 8.31], [4.798, 6.534, 8.453], [0.383, 6.248, 11.545], [6.743, 4.214, 10.607], [6.364, 1.635, 6.165], [4.722, 2.601, 10.108], [6.475, 1.238, 7.747], [7.974, 3.21, 10.848], [3.366, 1.736, 6.518], [7.773, 1.135, 8.73], [0.888, 9.844, 7.82], [4.02, 6.642, 11.619], [8.456, 7.984, 7.397], [6.737, 3.186, 5.92], [4.764, 6.139, 12.972], [7.505, 0.138, 9.961], [1.851, 8.677, 5.636], [4.777, 3.209, 20.505], [4.553, 2.137, 24.166], [9.561, 9.788, 20.971], [8.352, 2.928, 20.43], [9.535, 5.646, 19.02], [2.802, 0.989, 24.59], [2.844, 3.206, 16.871], [2.566, 0.805, 15.644], [2.8, 10.054, 23.063], [6.305, 10.053, 23.061], [6.173, 9.977, 20.896], [4.553, 3.39, 22.585], [8.404, 3.993, 18.794], [6.305, 8.68, 24.531], [9.803, 8.679, 24.543], [8.064, 8.642, 22.58], [7.694, 6.588, 18.806], [2.801, 6.241, 24.592], [8.676, 9.82, 16.412], [4.553, 0.665, 22.776], [9.8, 4.799, 23.067], [8.052, 5.918, 22.772], [6.304, 0.988, 24.59], [5.224, 1.084, 17.244], [8.202, 8.323, 20.527], [4.552, 7.388, 24.163], [3.312, 1.21, 17.617], [1.045, 8.642, 22.58], [8.055, 3.392, 22.583], [9.728, 7.152, 20.277], [4.721, 4.352, 18.761], [6.226, 7.432, 20.725], [1.052, 0.669, 22.774], [2.799, 4.801, 23.07], [4.551, 5.915, 22.777], [5.84, 6.072, 19.314], [6.221, 4.672, 20.869], [6.304, 3.43, 24.538], [2.883, 9.792, 20.942], [8.055, 0.668, 22.771], [7.217, 6.82, 14.993], [3.917, 7.06, 19.393], [1.052, 3.39, 22.587], [2.798, 8.681, 24.531], [6.302, 6.24, 24.59], [8.055, 2.135, 24.165], [6.302, 4.802, 23.067], [1.749, 2.736, 14.984], [4.554, 8.64, 22.58], [4.282, 1.527, 19.526], [1.118, 4.587, 14.976], [4.554, 8.706, 20.546], [9.732, 6.514, 17.155], [1.802, 1.924, 19.164], [9.799, 4.49, 20.912], [8.054, 7.388, 24.163], [4.052, 8.264, 15.488], [9.798, 3.427, 24.541], [6.079, 0.591, 19.05], [1.011, 3.317, 20.414], [1.049, 7.388, 24.164], [2.883, 4.165, 20.718], [9.799, 6.236, 24.592], [9.803, 10.05, 23.065], [9.802, 0.984, 24.592], [1.05, 5.916, 22.776], [3.795, 8.151, 17.507], [4.981, 9.345, 18.648], [6.528, 2.094, 20.437], [2.829, 4.716, 18.168], [2.802, 3.43, 24.542], [1.052, 2.135, 24.169], [7.761, 9.283, 18.728], [2.666, 6.349, 17.053], [2.732, 9.245, 14.033], [7.707, 7.059, 11.973], [7.935, 1.26, 18.34], [5.209, 6.454, 15.025], [0.972, 8.552, 15.15], [0.539, 10.356, 16.228], [7.918, 2.804, 15.771], [0.928, 0.004, 20.108], [10.259, 10.387, 18.279], [7.804, 7.663, 16.84], [0.944, 4.689, 18.838], [0.838, 6.483, 15.76], [5.545, 6.877, 17.303], [2.482, 9.765, 17.786], [0.107, 1.794, 15.349], [10.047, 1.902, 20.552]]}, "structure_after_r2SCAN": {"cell_angstrom": [10.5, 10.5, 30.0], "elements": "O Si Si O O Si Si O O Si O O Si O O O O O Si O O O O O O O O O Si O O Si O O O Si Si O O O Si O O O Si O O Si O O Si Si Si O Si O O O O Si O O Si Si Si O Si Si O O O O Hf Hf O Hf Hf O O O Hf Hf O O O O O O O O O O Hf O O O Hf Hf Hf O O O O O O Hf O Hf O O O O O O O O O Hf Hf Hf O O O Hf O O O Hf O O Hf Hf Hf O O Hf O O Hf O O Hf O Hf O O Dy Cs O Dy O Dy Cs Dy O Dy O Dy O O O O", "tags": "100010111110100100110000101010101110111100001000010111000110101000100110121112112212122212122221121221112221121211222221211111121211212222111122111111111111111111", "positions_angstrom": [[10.319, 0.06, 10.154], [2.773, 7.508, 6.289], [5.548, 6.995, 7.093], [3.584, 1.217, 8.034], [2.409, 1.54, 10.528], [3.217, 6.475, 8.799], [-0.057, 4.826, 10.774], [2.324, 2.592, 13.169], [4.433, 10.383, 10.119], [4.718, 9.57, 11.516], [8.28, 2.503, 9.433], [2.497, 7.604, 7.888], [10.369, 10.345, 11.763], [8.548, 8.969, 6.131], [0.393, 4.509, 6.868], [0.708, 9.006, 12.221], [6.854, 7.806, 7.605], [10.115, 5.268, 9.231], [3.766, 1.29, 9.659], [4.813, 7.948, 11.223], [9.142, 8.653, 8.701], [6.147, 5.694, 6.332], [2.276, 0.732, 5.902], [8.913, 0.657, 7.668], [1.052, 3.675, 11.023], [10.33, 0.14, 5.524], [0.452, 1.258, 12.289], [8.212, 4.478, 7.575], [8.133, 9.697, 17.778], [4.796, 1.503, 5.752], [9.07, 4.169, 11.396], [2.027, 4.667, 6.821], [2.686, 6.812, 10.311], [8.809, 10.163, 12.228], [4.325, 5.208, 10.4], [0.05, 9.358, 9.122], [5.254, 4.029, 9.804], [3.666, 9.947, 12.626], [6.214, 10.027, 12.087], [2.502, 7.286, 12.457], [6.69, 4.342, 7.032], [7.545, 0.778, 5.408], [4.416, 7.71, 6.137], [2.776, 3.269, 6.412], [7.485, 0.334, 11.544], [5.593, 3.934, 8.174], [2.401, 5.958, 5.854], [9.656, 5.201, 7.683], [9.346, 6.672, 7.072], [7.533, 1.95, 11.865], [8.824, 0.057, 6.136], [1.645, 2.311, 11.746], [1.284, 7.554, 11.328], [0.821, 8.206, 9.909], [1.202, 10.078, 6.229], [2.55, 5.073, 8.31], [4.798, 6.534, 8.453], [0.277, 6.233, 11.543], [6.653, 4.183, 10.637], [6.364, 1.635, 6.165], [4.719, 2.531, 10.095], [6.475, 1.238, 7.747], [7.9, 3.19, 10.853], [3.366, 1.736, 6.518], [7.773, 1.135, 8.73], [0.888, 9.844, 7.82], [3.899, 6.568, 11.548], [8.456, 7.984, 7.397], [6.737, 3.186, 5.92], [4.566, 5.842, 12.8], [7.466, 0.12, 9.936], [1.851, 8.677, 5.636], [4.161, 2.383, 20.264], [3.92, 1.233, 23.915], [8.931, 8.959, 20.718], [7.701, 2.124, 20.115], [8.957, 4.91, 18.808], [2.169, 0.085, 24.339], [2.208, 2.642, 16.744], [2.026, 0.249, 15.434], [2.167, 9.15, 22.812], [5.672, 9.149, 22.81], [5.536, 9.08, 20.67], [3.92, 2.486, 22.333], [7.665, 3.354, 18.559], [5.672, 7.776, 24.28], [9.17, 7.775, 24.291], [7.431, 7.738, 22.328], [7.156, 5.943, 18.627], [2.168, 5.337, 24.34], [8.101, 9.203, 16.222], [3.92, -0.239, 22.524], [9.167, 3.895, 22.816], [7.419, 5.014, 22.52], [5.671, 0.084, 24.338], [4.636, 0.326, 17.084], [7.574, 7.498, 20.282], [3.919, 6.484, 23.912], [2.715, 0.572, 17.434], [0.412, 7.738, 22.328], [7.422, 2.488, 22.331], [9.139, 6.343, 20.118], [4.148, 3.515, 18.522], [5.591, 6.537, 20.487], [0.419, -0.235, 22.523], [2.166, 3.897, 22.818], [3.918, 5.011, 22.525], [5.343, 5.2, 19.053], [5.637, 3.8, 20.634], [5.671, 2.526, 24.286], [2.255, 8.882, 20.681], [7.422, -0.236, 22.52], [6.762, 6.174, 14.837], [3.302, 6.11, 19.101], [0.418, 2.486, 22.336], [2.165, 7.777, 24.28], [5.669, 5.336, 24.339], [7.422, 1.231, 23.914], [5.669, 3.898, 22.815], [1.18, 2.244, 14.895], [3.921, 7.736, 22.328], [3.653, 0.678, 19.351], [0.35, 3.993, 14.761], [3.923, 7.787, 20.306], [9.197, 5.925, 16.992], [1.19, 1.126, 18.943], [9.161, 3.662, 20.641], [7.421, 6.484, 23.911], [3.723, 7.635, 15.334], [9.165, 2.524, 24.29], [5.471, -0.234, 18.867], [0.382, 2.531, 20.153], [0.416, 6.485, 23.913], [2.27, 3.395, 20.455], [9.166, 5.332, 24.34], [9.17, 9.146, 22.814], [9.169, 0.08, 24.341], [0.417, 5.012, 22.524], [3.222, 7.431, 17.246], [4.406, 8.49, 18.458], [5.891, 1.254, 20.246], [2.28, 4.198, 18.108], [2.169, 2.526, 24.291], [0.419, 1.231, 23.918], [7.161, 8.591, 18.511], [2.053, 5.708, 16.802], [2.494, 8.946, 14.069], [7.568, 6.978, 12.115], [7.393, 0.559, 18.26], [4.768, 5.743, 14.871], [0.607, 7.976, 14.912], [-0.018, 9.706, 16.022], [7.336, 2.076, 15.57], [0.314, -0.774, 19.936], [9.705, 9.591, 18.085], [7.267, 7.022, 16.686], [0.352, 3.956, 18.617], [0.261, 5.922, 15.535], [5.02, 6.072, 17.112], [1.966, 9.083, 17.471], [-0.423, 1.188, 15.259], [9.42, 1.119, 20.262]]}, "notes_on_the_results": {"known_limit": "Where our DFT code holds a lanthanide's 4f shell in the core, it uses pslibrary's PAW files with an added f projector. That projector was set by agreement with VASP, so a repeat in VASP isn't wholly independent. "}, "run_times": ["melt and quench of 2 cells with the learned potential PET-MAD, 64 runs (162 atoms): 1,912 to 5,877 s each on 4 vCPUs (AMD EPYC, Intel Xeon).", "r²SCAN relaxation in our DFT code, 126 runs (162 atoms): 134 to 1,678 s each on 16 vCPUs (AMD EPYC, Intel Xeon).", "HSE06 single point in our DFT code, 4 runs (162 atoms): 499 to 772 s each on 16 vCPUs (AMD EPYC)."]}